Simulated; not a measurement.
{"formula": "SrRuSi3", "space_group": "I4mm", "property": "electric field gradients and quadrupole couplings", "method": {"name": "r²SCAN", "program": "dft", "known_error": "In our tests on 74 crystals, 83 quadrupole couplings of various elements lay typically 10% from the measured ones, and within 25% four times in five, though small ones can be far off."}, "notes": ["The gradients are for atoms at rest. Vzz is the tensor's principal value of largest size. A coupling is the size of eQVzz/h, for the isotope's tabulated quadrupole moment Q (Stone, IAEA, INDC(NDS)-0833, 2021). A site's number counts its element's sites in the structure's order."], "caution": "Some of these results are doubtful; see the notes after them.", "structure": {"cell": {"a": 4.235, "c": 10.124}, "sites": [["Sr", "2a", 0, 0, 0], ["Ru", "2a", 0, 0, 0.3497], ["Si", "2a", 0, 0, 0.5904], ["Si", "4b", 0, 0.5, 0.2413]], "relaxed_in": "r²SCAN", "starting_structure": "a calculated one from the Alexandria database"}, "values": {"sites": {"Sr": {"Vzz_1e21_V_per_m2": 2.24, "asymmetry": 0.0, "isotope": "87Sr", "quadrupole_coupling_size_MHz": 16.5, "highest_NQR_line_MHz": 2.75}, "Ru": {"Vzz_1e21_V_per_m2": -1.76, "asymmetry": 0.0, "Vzz_axis": "along c (towards a neighbouring Si)", "isotope": "101Ru", "quadrupole_coupling_size_MHz": 19.6, "highest_NQR_line_MHz": 5.88}, "Si1": {"Vzz_1e21_V_per_m2": -2.91, "asymmetry": 0.0}, "Si2": {"Vzz_1e21_V_per_m2": 6.33, "asymmetry": 0.0}}}, "ground_state": {"method": "r²SCAN", "program": "dft", "energy_above_hull_meV_per_atom": 105, "magnetic_order": "none"}, "notes_on_the_results": {"notes": ["By Löwdin's projections, Ru's d orbitals hold 7.61 electrons, and dxy + dx²−y² − (dxz + dyz)/2 − dz² is +0.07, with z along the axis of Vzz. These counts move charge from anions to cations, so they compare only between sites with like neighbours, and to about 0.03 electron. A positive imbalance makes Vzz more positive, but uneven p orbitals, which aren't counted, often outweigh it.", "At Sr, Si1 and Si2, a coarser mesh of k-points may change the gradient by up to a quarter, or by 0.04 × 10²¹ V/m² where it is small."]}, "run_times": {"this_property": ["r²SCAN single point with electric field gradients, 2 runs (5 atoms): 15 s (2,025 k-points) and 27 s (4,608 k-points) on 4 vCPUs (AMD EPYC).", "r²SCAN single point (5 atoms, 972 k-points): 9 s on 4 vCPUs (AMD EPYC).", "Together these used 3.4 vCPU-minutes."]}}